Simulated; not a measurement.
{"formula": "YNbAl4", "space_group": "F-43m", "property": "plasma frequency and Fermi velocity", "method": {"name": "r²SCAN", "program": "The DFT code and BoltzTraP2 26.3.1", "known_error": "In our tests on 28 metals, its plasma frequencies missed the measured ones by 13% in the median and were mostly too high, most of all in the magnets Fe and FeSn, at 1.7 and 2.6 times the measured."}, "notes": ["BoltzTraP2 interpolated the bands from 2925 irreducible k-points. The sums over the Fermi surface are at 300 K, without spin–orbit coupling. The plasma frequency is Drude's, unscreened. All electrons are taken to have one mean free path λ, which isn't calculated. Correlations that make electrons heavier are left out."], "caution": "Some of these results are doubtful; see the notes after them.", "values": {"plasma_frequency_eV": 0.58, "rms_fermi_velocity_1e5_m_per_s": 2.29, "resistivity_times_mean_free_path_1e-16_ohm_m2": 382}, "structure": {"cell": {"a": 7.537}, "sites": [["Y", "4a", 0, 0, 0], ["Nb", "4c", 0.25, 0.25, 0.25], ["Al", "16e", 0.6243, 0.6243, 0.6243]], "relaxed_in": "r²SCAN", "starting_structure": "a calculated one from the Alexandria database"}, "ground_state": {"method": "r²SCAN", "program": "dft", "energy_above_hull_meV_per_atom": 85, "magnetic_order": "none"}, "notes_on_the_results": {"notes": ["On their own k-mesh, these sums have 0.044 states per eV and atom at the Fermi level.", "In this method it has few carriers, whose number rests on a slight overlap of the bands, so these figures are only rough.", "The remaining notes are on the crystal's structure and ground state.", "The ground state's bands, in r²SCAN, touch or overlap only slightly, and that functional can close a real gap."]}, "run_times": {"this_property": ["r²SCAN single point with band energies, 8 runs (6 atoms, 432 k-points): from 6 s (bands at 73 k-points) to 47 s (bands at 320 k-points) on 4 vCPUs, summing to 2.9 min.", "r²SCAN single point with band energies, 3 runs (6 atoms, 432 k-points): from 6 s (bands at 455 k-points) to 27 s (bands at 2,925 k-points) on 16 vCPUs (Intel Xeon), summing to 44 s.", "BoltzTraP2, band interpolation and Boltzmann transport, 6 runs (6 atoms, 5 bands): from 4 s (35 irreducible k-points) to 1.9 min (2,925 irreducible k-points) on 4 vCPUs (AMD EPYC), summing to 2.6 min.", "Together these used 34 vCPU-minutes."]}}